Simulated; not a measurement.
{"material": "amorphous Lu₂O₃ on Si", "family": "amorphous insulators on silicon, germanium and other cubic channels", "design": {"channel": "Si", "host": "Lu", "guest": null, "share": 0.5, "nitrogen": 0}, "what": "one periodic stack of amorphous Lu₂O₃ and Si(001), with two interfaces", "formula": "Lu44O82Si88", "method": "A stack is periodic, with two abrupt interfaces on Si(001), and has no native oxide, interlayer, hydrogen or fixed charge. The insulator has just enough extra anions to take the electrons of the faces' cut bonds. The insulator was melted and quenched between the faces by the learned potential PET-MAD, with every mass set to 25 u, under restraints that keep the channel whole, its back bonds free of anions, the anions apart and the film unpolarised. Then r²SCAN relaxed it for up to about eight steps at one k-point, with the channel's inner planes held, and lined up the two sides by the potentials at their atoms. The insulator's edges are medians over 6 cells of the glass alone, which PET-MAD quenched and r²SCAN relaxed. They are from PBE0 with 1/ε∞ of exact exchange, in one snapshot of PET-MAD's zero-point and 300 K vibrations. The channel's edges are HSE06's at r²SCAN's lattice, with the valence edge raised as spin–orbit coupling raises r²SCAN's. The code is our DFT code, but for the channel's lattice and spin–orbit shift and the glass's ε∞, which are VASP's.", "check_against_measurements": {"summary": "This method failed its check, against internal photoemission from one group on 12 channels and photoemission from seven groups on silicon. Between channels, a change in the insulator's conduction edge over the channel's valence edge was 0.68 eV off (root mean square), where 0.5 was allowed and predicting no change gives 0.70. A change of insulator was 0.69 eV off for electrons, against 0.64, and 0.87 for holes, against 0.92. Without silica, both were about twice as far off as predicting no change. Against internal photoemission, the conduction edges of insulators other than silica lay 0.5 eV too low on silicon, on average, and 0.5 eV too high on germanium. Barriers for holes were 0.7 eV too high on average, and Al₂O₃'s and HfO₂'s on silicon 0.9 to 2.3 eV too high. Nine of the alloy channels weren't compared, SiGe among them. The channel's gap, which the barrier for electrons subtracts, is unchecked, as are the density, the permittivity and the bonds.", "properties": {}}, "caveats": ["The potential feels no long-range field, and it sets where the ions near the interface end up, and so the interface's dipole. Melting eight pairs again in r²SCAN moved their mean barriers by up to 0.7 eV, and the standard errors leave that out.", "A stack has a gap if r²SCAN gives it over 0.3 eV at its one k-point. The others are averaged in, and the mean is unsound if they are the majority.", "By our own rule, a cell is partly crystallised if its cations' strongest Bragg peak is over half a perfect crystal's. Glassy ones have 0.15 to 0.4 of it, and some lie between.", "The hybrid's gaps of these glasses can miss those of real films by about 2 eV either way. Silica's is 9.9 eV against a measured 8.9 (Afanas'ev and Stesmans, 2000)."], "against_photoemission": "In this design's mean, the insulator's conduction edge over the channel's valence edge is 0.21 eV below one group's measured value, and the barrier for holes is 0.30 eV above what follows from that group's gap of the insulator.", "this_stack": {"electron_barrier_ev": 2.199, "hole_barrier_ev": 2.178, "r2scan_gap_at_one_k_point_ev": 0.349}, "mean_of_all_stacks": {"electron_barrier_ev": 1.777, "hole_barrier_ev": 2.6, "percent_with_a_gap": 90.0}, "partly_crystallised": false, "strongest_bragg_peak_of_the_cations": 0.386, "mean_atom_of_the_channel_faces": {"bonds_to_insulator_anions": 1.938, "bonds_to_insulator_cations": 0.0, "bonds_along_the_face": 0.0, "share_with_under_four_bonds": 0.062}, "largest_force_left_ev_angstrom": 0.085, "quench_ps": 14.1, "structure_from_learned_potential": {"lattice_angstrom": [[10.88, 0.0, 0.0], [0.0, 10.88, 0.0], [0.0, 0.0, 30.178]], "sites_fractional": [["Si", 0.9756, 0.9736, 0.4573], ["Si", 0.2759, 0.2739, 0.4502], ["Si", 0.9896, 0.4819, 0.4497], ["Si", 0.2914, 0.75, 0.4539], ["Si", 0.494, 0.9666, 0.4499], ["Si", 0.7727, 0.2795, 0.4495], ["Si", 0.4912, 0.4846, 0.4544], ["Si", 0.77, 0.7666, 0.4463], ["Si", 0.1302, 0.3738, 0.4044], ["Si", 0.3808, 0.1198, 0.409], ["Si", 0.13, 0.867, 0.4135], ["Si", 0.386, 0.6173, 0.4036], ["Si", 0.6272, 0.3802, 0.4049], ["Si", 0.8785, 0.123, 0.4089], ["Si", 0.6309, 0.8729, 0.4012], ["Si", 0.8863, 0.6279, 0.4042], ["Si", 0.0015, 0.2469, 0.3614], ["Si", 0.2479, 0.9987, 0.3642], ["Si", 0.009, 0.7544, 0.3613], ["Si", 0.2507, 0.5015, 0.3598], ["Si", 0.5012, 0.2484, 0.3618], ["Si", 0.7539, 0.0053, 0.3604], ["Si", 0.5025, 0.7485, 0.3589], ["Si", 0.7529, 0.5052, 0.3605], ["Si", 0.125, 0.125, 0.3154], ["Si", 0.375, 0.375, 0.3154], ["Si", 0.125, 0.625, 0.3154], ["Si", 0.375, 0.875, 0.3154], ["Si", 0.625, 0.125, 0.3154], ["Si", 0.875, 0.375, 0.3154], ["Si", 0.625, 0.625, 0.3154], ["Si", 0.875, 0.875, 0.3154], ["Si", 0.0, 0.0, 0.2704], ["Si", 0.25, 0.25, 0.2704], ["Si", 0.0, 0.5, 0.2704], ["Si", 0.25, 0.75, 0.2704], ["Si", 0.5, 0.0, 0.2704], ["Si", 0.75, 0.25, 0.2704], ["Si", 0.5, 0.5, 0.2704], ["Si", 0.75, 0.75, 0.2704], ["Si", 0.125, 0.375, 0.2253], ["Si", 0.375, 0.125, 0.2253], ["Si", 0.125, 0.875, 0.2253], ["Si", 0.375, 0.625, 0.2253], ["Si", 0.625, 0.375, 0.2253], ["Si", 0.875, 0.125, 0.2253], ["Si", 0.625, 0.875, 0.2253], ["Si", 0.875, 0.625, 0.2253], ["Si", 0.0, 0.25, 0.1803], ["Si", 0.25, 0.0, 0.1803], ["Si", 0.0, 0.75, 0.1803], ["Si", 0.25, 0.5, 0.1803], ["Si", 0.5, 0.25, 0.1803], ["Si", 0.75, 0.0, 0.1803], ["Si", 0.5, 0.75, 0.1803], ["Si", 0.75, 0.5, 0.1803], ["Si", 0.125, 0.125, 0.1352], ["Si", 0.375, 0.375, 0.1352], ["Si", 0.125, 0.625, 0.1352], ["Si", 0.375, 0.875, 0.1352], ["Si", 0.625, 0.125, 0.1352], ["Si", 0.875, 0.375, 0.1352], ["Si", 0.625, 0.625, 0.1352], ["Si", 0.875, 0.875, 0.1352], ["Si", 0.9995, 0.9977, 0.091], ["Si", 0.2528, 0.2502, 0.09], ["Si", 0.9989, 0.5027, 0.09], ["Si", 0.2516, 0.7516, 0.0889], ["Si", 0.4966, 0.0019, 0.0854], ["Si", 0.7467, 0.2506, 0.0893], ["Si", 0.5027, 0.4986, 0.0902], ["Si", 0.7471, 0.7517, 0.0877], ["Si", 0.1285, 0.3797, 0.0475], ["Si", 0.373, 0.1352, 0.0388], ["Si", 0.1291, 0.8821, 0.0438], ["Si", 0.3742, 0.6197, 0.0456], ["Si", 0.6344, 0.3847, 0.0424], ["Si", 0.8664, 0.1158, 0.0472], ["Si", 0.6167, 0.8714, 0.0389], ["Si", 0.8772, 0.6239, 0.0428], ["Si", 0.0015, 0.2436, 0.0111], ["Si", 0.2053, 0.0425, 0.9968], ["Si", 0.9926, 0.7659, 0.0012], ["Si", 0.2622, 0.4866, 0.9982], ["Si", 0.4891, 0.2891, 0.9978], ["Si", 0.7697, 0.9742, 0.9966], ["Si", 0.5104, 0.7151, 0.9965], ["Si", 0.7393, 0.5246, 0.9922], ["O", 0.5547, 0.5363, 0.8675], ["Lu", 0.7538, 0.5881, 0.7322], ["Lu", 0.482, 0.3339, 0.7211], ["O", 0.1196, 0.5557, 0.592], ["Lu", 0.5697, 0.0576, 0.7821], ["O", 0.7461, 0.2611, 0.652], ["O", 0.0831, 0.6184, 0.8051], ["O", 0.1254, 0.0065, 0.6877], ["O", 0.7152, 0.2429, 0.4956], ["O", 0.0344, 0.8488, 0.584], ["O", 0.8079, 0.903, 0.6635], ["O", 0.5061, 0.2391, 0.7891], ["O", 0.8058, 0.7648, 0.5748], ["Lu", 0.2806, 0.5572, 0.796], ["Lu", 0.3788, 0.164, 0.9208], ["Lu", 0.8575, 0.1158, 0.8306], ["Lu", 0.8665, 0.2541, 0.5924], ["O", 0.1521, 0.0818, 0.8083], ["Lu", 0.87, 0.8328, 0.9143], ["Lu", 0.0512, 0.0523, 0.7512], ["O", 0.8981, 0.2507, 0.7826], ["Lu", 0.1137, 0.046, 0.8788], ["O", 0.0348, 0.2151, 0.7122], ["O", 0.2231, 0.5404, 0.9503], ["O", 0.262, 0.0964, 0.6213], ["O", 0.2248, 0.5541, 0.7132], ["O", 0.6704, 0.0811, 0.8427], ["Lu", 0.9829, 0.425, 0.8107], ["O", 0.6339, 0.7376, 0.703], ["O", 0.9612, 0.0701, 0.6128], ["Lu", 0.8557, 0.3069, 0.7135], ["Lu", 0.9785, 0.8046, 0.8138], ["Lu", 0.685, 0.7618, 0.6321], ["O", 0.7844, 0.502, 0.9414], ["O", 0.7048, 0.6818, 0.4825], ["O", 0.2793, 0.6752, 0.501], ["O", 0.5692, 0.0047, 0.4923], ["O", 0.8828, 0.7329, 0.7531], ["O", 0.3804, 0.3772, 0.4612], ["Lu", 0.0957, 0.1878, 0.6437], ["Lu", 0.9028, 0.3456, 0.91], ["Lu", 0.6645, 0.0772, 0.6507], ["O", 0.3602, 0.323, 0.8756], ["O", 0.0735, 0.2532, 0.5721], ["O", 0.1737, 0.846, 0.8679], ["Lu", 0.39, 0.9314, 0.6017], ["Lu", 0.3397, 0.8602, 0.9136], ["Lu", 0.6482, 0.435, 0.6266], ["O", 0.4443, 0.4681, 0.774], ["O", 0.0298, 0.735, 0.9501], ["O", 0.5386, 0.2488, 0.9499], ["O", 0.0324, 0.454, 0.8799], ["O", 0.6779, 0.3979, 0.7367], ["O", 0.8802, 0.8672, 0.9896], ["O", 0.0262, 0.7006, 0.666], ["O", 0.967, 0.3531, 0.649], ["Lu", 0.6111, 0.959, 0.8924], ["Lu", 0.1987, 0.0925, 0.5462], ["O", 0.6926, 0.7799, 0.883], ["O", 0.1232, 0.8505, 0.766], ["Lu", 0.8814, 0.9489, 0.5587], ["O", 0.4679, 0.4417, 0.6579], ["O", 0.173, 0.378, 0.7935], ["O", 0.8322, 0.4508, 0.5788], ["O", 0.7695, 0.5731, 0.6587], ["Lu", 0.5932, 0.151, 0.5378], ["O", 0.9217, 0.6892, 0.8697], ["Lu", 0.7505, 0.5822, 0.8757], ["Lu", 0.4335, 0.5865, 0.546], ["Lu", 0.6102, 0.4087, 0.8098], ["Lu", 0.1486, 0.4104, 0.5436], ["O", 0.2101, 0.2429, 0.4969], ["O", 0.4025, 0.1257, 0.558], ["O", 0.0429, 0.5232, 0.4972], ["O", 0.8787, 0.3832, 0.4596], ["O", 0.4356, 0.7267, 0.9504], ["O", 0.748, 0.9935, 0.9436], ["Lu", 0.1107, 0.6247, 0.8922], ["Lu", 0.762, 0.8831, 0.734], ["O", 0.3944, 0.9873, 0.757], ["Lu", 0.3965, 0.2654, 0.611], ["O", 0.9794, 0.1893, 0.8796], ["O", 0.343, 0.6969, 0.5956], ["O", 0.0146, 0.0214, 0.5064], ["O", 0.3758, 0.8848, 0.6712], ["Lu", 0.3224, 0.0627, 0.6941], ["O", 0.607, 0.8569, 0.779], ["O", 0.6251, 0.6226, 0.9843], ["O", 0.7926, 0.3991, 0.8504], ["O", 0.2614, 0.9099, 0.549], ["O", 0.3749, 0.388, 0.9808], ["O", 0.3334, 0.4384, 0.5703], ["O", 0.89, 0.9753, 0.7785], ["O", 0.3174, 0.0777, 0.8623], ["Lu", 0.0045, 0.8912, 0.6501], ["O", 0.2958, 0.6021, 0.8648], ["O", 0.8643, 0.8709, 0.4706], ["O", 0.4825, 0.166, 0.6672], ["O", 0.6042, 0.5985, 0.5809], ["O", 0.5818, 0.9213, 0.6132], ["O", 0.4511, 0.8666, 0.8567], ["O", 0.7482, 0.0935, 0.5757], ["Lu", 0.5438, 0.7164, 0.8264], ["O", 0.6941, 0.596, 0.8011], ["Lu", 0.398, 0.4905, 0.9071], ["Lu", 0.9514, 0.5388, 0.6322], ["Lu", 0.0662, 0.6674, 0.7328], ["Lu", 0.2832, 0.9026, 0.8097], ["O", 0.9213, 0.3197, 0.9771], ["Lu", 0.1751, 0.739, 0.5599], ["Lu", 0.1586, 0.3648, 0.7212], ["O", 0.2315, 0.3435, 0.6526], ["O", 0.6743, 0.0616, 0.723], ["O", 0.4675, 0.997, 0.9342], ["O", 0.3035, 0.2364, 0.7347], ["O", 0.9407, 0.9478, 0.866], ["O", 0.2258, 0.0103, 0.9438], ["Lu", 0.4637, 0.8102, 0.7272], ["Lu", 0.3083, 0.2334, 0.812], ["O", 0.5742, 0.304, 0.5828], ["Lu", 0.286, 0.5327, 0.6408], ["Lu", 0.7642, 0.6049, 0.5421], ["O", 0.9504, 0.4804, 0.7355], ["O", 0.3899, 0.8618, 0.4605], ["O", 0.1005, 0.1483, 0.9871], ["O", 0.376, 0.7304, 0.7826]]}, "structure_after_r2scan": {"lattice_angstrom": [[10.88, 0.0, 0.0], [0.0, 10.88, 0.0], [0.0, 0.0, 30.178]], "sites_fractional": [["Si", 0.9713, 0.9726, 0.4581], ["Si", 0.2718, 0.275, 0.4526], ["Si", 0.9893, 0.4876, 0.4512], ["Si", 0.2939, 0.7525, 0.4552], ["Si", 0.4913, 0.9703, 0.4485], ["Si", 0.7762, 0.2795, 0.4559], ["Si", 0.4895, 0.483, 0.4594], ["Si", 0.7654, 0.7668, 0.4462], ["Si", 0.1296, 0.3769, 0.405], ["Si", 0.3753, 0.1226, 0.4081], ["Si", 0.1292, 0.8669, 0.4139], ["Si", 0.3891, 0.615, 0.4051], ["Si", 0.6262, 0.3788, 0.4085], ["Si", 0.8765, 0.1246, 0.4101], ["Si", 0.6288, 0.8734, 0.3999], ["Si", 0.8831, 0.6278, 0.4039], ["Si", 0.0012, 0.248, 0.3626], ["Si", 0.2465, 0.9979, 0.3642], ["Si", 0.0079, 0.7539, 0.3617], ["Si", 0.2522, 0.5029, 0.3608], ["Si", 0.5022, 0.2499, 0.363], ["Si", 0.754, 0.0065, 0.3608], ["Si", 0.5005, 0.7468, 0.3594], ["Si", 0.7502, 0.5014, 0.362], ["Si", 0.125, 0.125, 0.3154], ["Si", 0.375, 0.375, 0.3154], ["Si", 0.125, 0.625, 0.3154], ["Si", 0.375, 0.875, 0.3154], ["Si", 0.625, 0.125, 0.3154], ["Si", 0.875, 0.375, 0.3154], ["Si", 0.625, 0.625, 0.3154], ["Si", 0.875, 0.875, 0.3154], ["Si", 0.0, 0.0, 0.2704], ["Si", 0.25, 0.25, 0.2704], ["Si", 0.0, 0.5, 0.2704], ["Si", 0.25, 0.75, 0.2704], ["Si", 0.5, 0.0, 0.2704], ["Si", 0.75, 0.25, 0.2704], ["Si", 0.5, 0.5, 0.2704], ["Si", 0.75, 0.75, 0.2704], ["Si", 0.125, 0.375, 0.2253], ["Si", 0.375, 0.125, 0.2253], ["Si", 0.125, 0.875, 0.2253], ["Si", 0.375, 0.625, 0.2253], ["Si", 0.625, 0.375, 0.2253], ["Si", 0.875, 0.125, 0.2253], ["Si", 0.625, 0.875, 0.2253], ["Si", 0.875, 0.625, 0.2253], ["Si", 0.0, 0.25, 0.1803], ["Si", 0.25, 0.0, 0.1803], ["Si", 0.0, 0.75, 0.1803], ["Si", 0.25, 0.5, 0.1803], ["Si", 0.5, 0.25, 0.1803], ["Si", 0.75, 0.0, 0.1803], ["Si", 0.5, 0.75, 0.1803], ["Si", 0.75, 0.5, 0.1803], ["Si", 0.125, 0.125, 0.1352], ["Si", 0.375, 0.375, 0.1352], ["Si", 0.125, 0.625, 0.1352], ["Si", 0.375, 0.875, 0.1352], ["Si", 0.625, 0.125, 0.1352], ["Si", 0.875, 0.375, 0.1352], ["Si", 0.625, 0.625, 0.1352], ["Si", 0.875, 0.875, 0.1352], ["Si", 0.9968, 0.9992, 0.091], ["Si", 0.2514, 0.2511, 0.0905], ["Si", 0.9971, 0.5039, 0.0908], ["Si", 0.2495, 0.753, 0.0899], ["Si", 0.4946, 0.0034, 0.0864], ["Si", 0.7449, 0.2514, 0.0896], ["Si", 0.5008, 0.499, 0.0905], ["Si", 0.7458, 0.7519, 0.0883], ["Si", 0.1253, 0.3806, 0.049], ["Si", 0.369, 0.1338, 0.0392], ["Si", 0.1256, 0.8802, 0.0444], ["Si", 0.3692, 0.6204, 0.0472], ["Si", 0.6294, 0.3822, 0.0424], ["Si", 0.8618, 0.116, 0.0472], ["Si", 0.6124, 0.8713, 0.0405], ["Si", 0.8731, 0.6221, 0.0434], ["Si", 0.998, 0.2456, 0.0129], ["Si", 0.1998, 0.042, 0.9985], ["Si", 0.9869, 0.7649, 0.0026], ["Si", 0.257, 0.4884, 0.0], ["Si", 0.4809, 0.2886, 0.998], ["Si", 0.7636, 0.9719, 0.998], ["Si", 0.5045, 0.7162, 0.9987], ["Si", 0.7316, 0.5248, 0.9939], ["O", 0.54, 0.5281, 0.8697], ["Lu", 0.7356, 0.5805, 0.7338], ["Lu", 0.4641, 0.3276, 0.7224], ["O", 0.0994, 0.5499, 0.5933], ["Lu", 0.5518, 0.051, 0.7831], ["O", 0.722, 0.2567, 0.6514], ["O", 0.0643, 0.6105, 0.8057], ["O", 0.101, 0.0007, 0.6882], ["O", 0.7345, 0.2439, 0.5049], ["O", 0.0116, 0.8399, 0.5827], ["O", 0.7876, 0.8966, 0.665], ["O", 0.4877, 0.2325, 0.7906], ["O", 0.7811, 0.7623, 0.5747], ["Lu", 0.2613, 0.5499, 0.7959], ["Lu", 0.367, 0.1559, 0.9204], ["Lu", 0.8394, 0.1097, 0.8324], ["Lu", 0.8418, 0.2498, 0.5894], ["O", 0.1328, 0.076, 0.8095], ["Lu", 0.8572, 0.8258, 0.9161], ["Lu", 0.0289, 0.0483, 0.7526], ["O", 0.8843, 0.2405, 0.7832], ["Lu", 0.0978, 0.0392, 0.8798], ["O", 0.0153, 0.2101, 0.712], ["O", 0.2141, 0.5396, 0.9522], ["O", 0.2404, 0.0897, 0.6211], ["O", 0.2045, 0.5474, 0.7142], ["O", 0.6525, 0.0753, 0.8441], ["Lu", 0.9665, 0.4184, 0.811], ["O", 0.6143, 0.7303, 0.7049], ["O", 0.9374, 0.0625, 0.6115], ["Lu", 0.8355, 0.3, 0.7135], ["Lu", 0.9591, 0.7973, 0.8148], ["Lu", 0.6665, 0.755, 0.634], ["O", 0.773, 0.4986, 0.943], ["O", 0.6964, 0.6846, 0.4817], ["O", 0.2764, 0.676, 0.5012], ["O", 0.5735, 0.0194, 0.4875], ["O", 0.863, 0.7255, 0.7549], ["O", 0.38, 0.3735, 0.4647], ["Lu", 0.0707, 0.1812, 0.6429], ["Lu", 0.8903, 0.3409, 0.9112], ["Lu", 0.6437, 0.07, 0.6519], ["O", 0.3428, 0.3146, 0.876], ["O", 0.0505, 0.247, 0.5715], ["O", 0.1582, 0.8388, 0.87], ["Lu", 0.3669, 0.9146, 0.6037], ["Lu", 0.3265, 0.8556, 0.9147], ["Lu", 0.6258, 0.4303, 0.6285], ["O", 0.4276, 0.4625, 0.7763], ["O", 0.0209, 0.7313, 0.9516], ["O", 0.5252, 0.248, 0.9496], ["O", 0.0201, 0.4476, 0.8807], ["O", 0.6595, 0.3894, 0.7389], ["O", 0.876, 0.8676, 0.9916], ["O", 0.0032, 0.6956, 0.6668], ["O", 0.9428, 0.3461, 0.6485], ["Lu", 0.5979, 0.9486, 0.8928], ["Lu", 0.1847, 0.0861, 0.5469], ["O", 0.6804, 0.7712, 0.8861], ["O", 0.1039, 0.8443, 0.7679], ["Lu", 0.861, 0.9441, 0.5579], ["O", 0.4467, 0.4368, 0.6599], ["O", 0.1554, 0.3705, 0.7944], ["O", 0.8121, 0.4512, 0.5786], ["O", 0.7488, 0.5665, 0.6602], ["Lu", 0.5769, 0.1546, 0.5383], ["O", 0.9082, 0.6817, 0.872], ["Lu", 0.7356, 0.5767, 0.8764], ["Lu", 0.4133, 0.5803, 0.5491], ["Lu", 0.5941, 0.3992, 0.8116], ["Lu", 0.1301, 0.4043, 0.5455], ["O", 0.2016, 0.2419, 0.4981], ["O", 0.3893, 0.1167, 0.5584], ["O", 0.0443, 0.5327, 0.4979], ["O", 0.8822, 0.3857, 0.4614], ["O", 0.4262, 0.7298, 0.9537], ["O", 0.7355, 0.9866, 0.9453], ["Lu", 0.0973, 0.6201, 0.8928], ["Lu", 0.7434, 0.8766, 0.7355], ["O", 0.3754, 0.9829, 0.7579], ["Lu", 0.3759, 0.2582, 0.6117], ["O", 0.9614, 0.1802, 0.8825], ["O", 0.3183, 0.6932, 0.5969], ["O", 0.0056, 0.0198, 0.5073], ["O", 0.3477, 0.8777, 0.6732], ["Lu", 0.2998, 0.0578, 0.6947], ["O", 0.5882, 0.8505, 0.7805], ["O", 0.6207, 0.626, 0.987], ["O", 0.7778, 0.3901, 0.852], ["O", 0.2398, 0.9018, 0.5493], ["O", 0.3707, 0.3923, 0.9834], ["O", 0.3116, 0.4317, 0.5726], ["O", 0.8702, 0.968, 0.7809], ["O", 0.3035, 0.0675, 0.8623], ["Lu", 0.9828, 0.8852, 0.6494], ["O", 0.2824, 0.5954, 0.8648], ["O", 0.8595, 0.8702, 0.4702], ["O", 0.4616, 0.161, 0.6682], ["O", 0.5807, 0.5986, 0.5845], ["O", 0.5563, 0.9102, 0.6183], ["O", 0.4372, 0.8572, 0.858], ["O", 0.7191, 0.0846, 0.5784], ["Lu", 0.5218, 0.7052, 0.826], ["O", 0.6767, 0.5881, 0.8028], ["Lu", 0.382, 0.481, 0.9068], ["Lu", 0.9293, 0.5316, 0.6319], ["Lu", 0.0461, 0.6627, 0.7331], ["Lu", 0.2641, 0.8961, 0.8103], ["O", 0.9202, 0.3238, 0.9787], ["Lu", 0.1512, 0.7295, 0.5579], ["Lu", 0.1399, 0.3566, 0.7217], ["O", 0.2107, 0.336, 0.6529], ["O", 0.6577, 0.0573, 0.7246], ["O", 0.4567, 0.9916, 0.9351], ["O", 0.2858, 0.2302, 0.736], ["O", 0.9243, 0.9413, 0.8676], ["O", 0.2157, 0.0102, 0.9451], ["Lu", 0.4438, 0.8052, 0.7277], ["Lu", 0.2898, 0.2252, 0.8123], ["O", 0.5513, 0.3096, 0.581], ["Lu", 0.2638, 0.5267, 0.6426], ["Lu", 0.7354, 0.6021, 0.5427], ["O", 0.9295, 0.4736, 0.7365], ["O", 0.3917, 0.8646, 0.4628], ["O", 0.0985, 0.1506, 0.9902], ["O", 0.3561, 0.7245, 0.783]]}, "definitions": "The barrier for holes is the channel's valence edge less the insulator's, and that for electrons is the insulator's conduction edge less the channel's. By our own rule, the glass's valence edge passes over one filled level for every 20 anions, which in oxides usually puts it 0.2 to 0.7 eV under the highest, and with nitrogen can put it further. Its conduction edge passes over up to as many empty levels that are spread over fewer than ten atoms.", "run_times": ["r²SCAN and HSE06 on the channel's crystal in our DFT code (8 atoms): 26 s on 16 vCPUs (Intel Xeon).", "melt, quench and vibrations of the glass with PET-MAD, 6 runs (100 atoms): 776 to 1,995 s each on 4 vCPUs (AMD EPYC, Intel Xeon).", "r²SCAN relaxation of the glass in our DFT code, 6 runs (100 atoms): 135 to 831 s each on 16 vCPUs (AMD EPYC).", "levels of the glass in our DFT code, once with HSE06 and twice with dielectric-dependent PBE0, 6 runs (100 atoms): 531 to 915 s each on 16 vCPUs (AMD EPYC, Intel Xeon).", "melt and quench of the insulator on the channel with PET-MAD, 10 runs (214 atoms): 497 to 2,232 s each on 16 vCPUs (AMD EPYC, Intel Xeon).", "r²SCAN relaxation of the stack in our DFT code, 10 runs (214 atoms): 142 to 406 s each on 16 vCPUs (Intel Xeon)."]}